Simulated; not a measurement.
{"formula": "Ca2Zn3Al4Sn", "space_group": "P-4m2", "property": "relaxed structure and formation energy", "method": {"name": "r²SCAN", "program": "dft", "known_error": "On alloys and other crystals with few anions or none in our tests, it missed measured formation enthalpies by 0.05 eV per atom and volumes by 1.5% on average. Its competing phases and elements may have used any of our builds. Put on one zero, their energies agreed within 0.13 meV per atom in nine of ten, but about one magnetic run in fifty ended in another state."}, "notes": ["A learned potential took the relaxation's first steps, and DFT finished it. No distortion of lower symmetry was looked for, except any that an order of spins or orbitals brings, so the crystal may be unstable against one.", "The values with spin–orbit coupling rest on a further run, with no atom moved. All the others leave it out.", "The hull is built from a list of measured and predicted phases of these elements, in the same method. Most of those were relaxed by a learned potential and then loosely by DFT, which in a few left the potential's cell as it was.", "The states at the Fermi level are averaged over about 0.1 eV.", "A label such as Zn1 counts that element's sites, in the structure's order.", "The formation energy is relative to fcc Ca, hcp Zn, fcc Al and grey Sn.", "Our list of phases has no other structure of this formula, so none was compared.", "r²SCAN puts grey tin, the reference for Sn, about 0.1 eV per atom too far below white tin, the metal (against the real difference in Mehl et al., arXiv:2010.07168). So a metal's formation energy can be about 0.1 eV too high for each Sn atom, as our fit to measured intermetallics also finds, with a wide scatter. That changes its energy above the hull only where elemental Sn is a competing phase."], "values": {"formation_energy_eV_per_atom": -0.283, "energy_above_hull_meV_per_atom": 63, "cohesive_energy_eV_per_atom": 2.9, "band_gap_eV": 0.0, "states_at_fermi_level_per_eV_per_atom": 0.2, "unenhanced_sommerfeld_coefficient_mJ_per_K2_per_mol_of_atoms": 0.48, "density_g_per_cm3": 4.1, "volume_Å3_per_atom": 20.36, "magnetic_order": "none", "formation_energy_with_spin_orbit_eV_per_atom": -0.283, "band_gap_with_spin_orbit_eV": 0.0, "states_at_fermi_level_with_spin_orbit_per_eV_per_atom": 0.2, "dimensions_of_bonding": 3, "is_polar": false, "nearest_neighbours_Å": {"Zn–Al": 2.47, "Al–Sn": 2.72, "Ca–Zn": 3.21}, "neighbours": {"Ca": "6 Zn (4 at 3.21 and 2 at 3.67 Å), 8 Al (4 at 3.26 and 4 at 3.42 Å) and 2 Sn at 3.67 Å", "Zn1": "4 Al at 2.72 Å, 4 Sn at 2.99 Å and 4 Ca at 3.67 Å [distorted cuboctahedron]", "Zn2": "5 Al (1 at 2.47 and 4 at 2.60 Å) and 4 Ca at 3.21 Å", "Al1 and Al2": "4 Zn at 2.60 Å, 4 Al at 2.99 Å and 4 Ca at 3.42 Å [distorted cuboctahedron]", "Al3": "3 Zn (1 at 2.47 and 2 at 2.72 Å), 2 Sn at 2.72 Å and 4 Ca at 3.26 Å", "Sn": "4 Al at 2.72 Å, 4 Zn at 2.99 Å and 4 Ca at 3.67 Å [distorted cuboctahedron]"}, "lowest_mixture_of_other_formulas": [{"formula": "CaZn2Al2", "space_group": "I4/mmm", "share_of_atoms": 0.5, "formation_energy_eV_per_atom": -0.338, "structure_is_from": "the Materials Project"}, {"formula": "CaZnSn", "space_group": "P6_3mc", "share_of_atoms": 0.3, "formation_energy_eV_per_atom": -0.59, "structure_is_from": "the Materials Project"}, {"formula": "Al", "share_of_atoms": 0.2}], "energy_above_that_mixture_meV_per_atom": 63}, "structure": {"cell": {"a": 4.229, "c": 11.383}, "sites": [["Ca", "2g", 0, 0.5, 0.2637], ["Zn", "1a", 0, 0, 0], ["Zn", "2g", 0, 0.5, 0.6331], ["Al", "1c", 0.5, 0.5, 0.5], ["Al", "1d", 0, 0, 0.5], ["Al", "2g", 0, 0.5, 0.85], ["Sn", "1b", 0.5, 0.5, 0]], "relaxed_in": "r²SCAN", "before_relaxation": {"source": "a calculated one from the Alexandria database", "space_group": "P-4m2", "cell": {"a": 4.266, "c": 11.441}, "sites": [["Ca", "2g", 0, 0.5, 0.2601], ["Zn", "1a", 0, 0, 0], ["Zn", "2g", 0, 0.5, 0.6344], ["Al", "1c", 0.5, 0.5, 0.5], ["Al", "1d", 0, 0, 0.5], ["Al", "2g", 0, 0.5, 0.8505], ["Sn", "1b", 0.5, 0.5, 0]]}}, "notes_on_the_results": {"notes": ["No lower state came from starting with parallel spins."]}, "run_times": {"relaxation_and_ground_state": ["The learned potential PET-MAD, first guess at the structure, which DFT may not use (10 atoms): 9 s on 4 vCPUs (AMD EPYC).", "r²SCAN single point, 5 runs (10 atoms): from 10 s (144 k-points, light settings) to 20 s (144 k-points, spin-polarised, light settings) on 4 vCPUs (AMD EPYC), summing to 79 s.", "r²SCAN relaxation (10 atoms, 196 k-points, 5 steps): 9 s on 16 vCPUs (AMD EPYC).", "r²SCAN single point with band energies (10 atoms, 256 k-points, bands at 121 k-points): 11 s on 16 vCPUs (AMD EPYC).", "r²SCAN single point with density of states (10 atoms, 147 k-points, 1,176-point k-mesh for the density of states): 9 s on 16 vCPUs (AMD EPYC).", "r²SCAN+SOC single point with density of states (10 atoms, 147 k-points, 1,176-point k-mesh for the density of states): 30 s on 16 vCPUs (AMD EPYC).", "Together these used 22 vCPU-minutes."]}}